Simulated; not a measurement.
{"formula": "Ba6IrPd2Au", "space_group": "R3", "property": "Mössbauer parameters", "of": {"nucleus": "193Ir"}, "method": {"name": "r²SCAN", "program": "dft", "known_error": "These runs use the DFT code's usual PAW data, as the ground state did."}, "notes": ["The hyperfine field rests on the calculated magnetic order, leaves out its orbital and dipolar parts, which can be as large, and isn't given as a value. It has hardly been tested at this nucleus, and may be several times off.", "Spin–orbit coupling is left out, which can move the gradients at and beside Ir and Au. In our tests it moved some heavy elements' by next to nothing, and Bi's in Bi₂Se₃ by over half.", "The gradients are those of the magnetic state, whose order, uneven filling of the orbitals or slight distortion can give a site a gradient or an asymmetry that the structure's symmetry forbids."], "caution": "The crystal's structure or ground state is in some doubt; see the notes after the results.", "values": {"sites": {"Ir": {"isomer_shift_mm_per_s": 3.04, "quadrupole_splitting_mm_per_s": -0.61, "Vzz_1e21_V_per_m2": -3.95, "asymmetry": 0, "Vzz_axis": "along c", "contact_hyperfine_field_T": null}}}, "structure": {"cell": {"a": 7.868, "c": 22.415}, "sites": [["Ba", "9b", 0.0051, 0.326, 0], ["Ba", "9b", 0.0083, 0.6963, 0.8408], ["Ir", "3a", 0, 0, 0.9241], ["Pd", "3a", 0, 0, 0.2529], ["Pd", "3a", 0, 0, 0.7461], ["Au", "3a", 0, 0, 0.4246]], "relaxed_in": "r²SCAN", "starting_structure": "a calculated one from the Alexandria database"}, "ground_state": {"method": "r²SCAN", "program": "dft", "energy_above_hull_meV_per_atom": 57, "magnetic_order": "ferromagnetic", "kind_of_order_is_decided_in_this_method": false}, "notes_on_the_results": {"notes": ["The parameters are for atoms at rest. Velocities are for the γ ray of 73 keV. The splitting has the sign of eQVzz, for the ground level's tabulated quadrupole moment Q of +751 mb (Stone, IAEA, INDC(NDS)-0833, 2021).", "At Ir the calculation gives a contact hyperfine field of +14.6 T, counted as positive along the crystal's net spin moment.", "By Löwdin's projections in the DFT code, Ir's d orbitals hold 8.37 electrons, and dxy + dx²−y² − (dxz + dyz)/2 − dz² is +0.01, with z along the axis of Vzz. These counts move charge from anions to cations, so they compare only between sites with like neighbours, and to about 0.03 electron. A positive imbalance makes Vzz more positive, but uneven p orbitals, which aren't counted, often outweigh it.", "The isomer shift is against Ir metal, from the density at the nucleus by a straight line that is fitted to the measured shifts of 7 sites. So few sites make the known error itself unsure, and five of them are complex ions, which we calculated in salts of our own choice.", "The remaining notes are on the crystal's structure and ground state.", "The magnetic order is undecided, since no order with opposed spins was tried. DFT often gives a metal weak moments that the real one lacks, so this one's may not be real."]}, "run_times": {"this_property": ["r²SCAN single point with electric field gradients (10 atoms, 11×11×11 k-mesh, spin-polarised): 3.8 min on 16 vCPUs (Intel Xeon).", "r²SCAN single point with electric field gradients on a coarser k-mesh as a check (10 atoms, 448 k-points, spin-polarised): 1.8 min on 16 vCPUs (Intel Xeon).", "r²SCAN single point (10 atoms, 245 k-points, spin-polarised): 96 s on 16 vCPUs (AMD EPYC).", "Together these used 1.9 vCPU-hours."]}}